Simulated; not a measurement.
{"series": "Ions by the loss of Cl from MCl3(NHMe), in the gas", "what_changes": "the central atom, M", "about": "These values are gathered from the members' own records, and the series may have further members that aren't given here. A pair of members is compared in the methods that have both. The methods disagree on it if two put it in opposite orders, each by more than any stated margin, and it's otherwise too close to tell if one is within that margin. Signs are counted likewise. A percentage is null where the mean size is within the margin. Agreement between methods doesn't show that they're right.", "quantities": [{"quantity": "the threshold at 0 K of dissociative attachment, with the electron on what is lost, in eV", "methods_and_checks": ["A threshold is the least energy that an electron has to bring for the parts at rest, with no barrier or resonance calculated, and a negative one means that the step gives out energy. Single points in PySCF, in a triple-zeta basis with diffuse functions (quadruple zeta for CCSD(T)), on ωB97X-D3(BJ) structures, with a shared spin–orbit shift and, unless the value is vertical, zero-point energy. A member may never have been made. Each ion has the lowest form that any start reached. Other isomers weren't searched for, and may lie lower. Thresholds of attachment aren't checked against measurements."], "members": [{"member": "e⁻ + TiCl3(NHMe) → TiCl2(NHMe) + Cl⁻", "note": "ωB97M-V is 0.39 eV from CCSD(T) for this value, so the main value is unsure.", "ωB97M-V": 0.31, "PBE0-D3(BJ)": 0.52, "r²SCAN-D4": 0.78, "B2GP-PLYP-D3(BJ)": 0.75, "CCSD(T)": 0.7}, {"member": "e⁻ + ZrCl3(NHMe) → ZrCl2(NHMe) + Cl⁻", "ωB97M-V": 1.4, "PBE0-D3(BJ)": 1.43, "r²SCAN-D4": 1.44, "B2GP-PLYP-D3(BJ)": 1.54, "CCSD(T)": 1.47}, {"member": "e⁻ + HfCl3(NHMe) → HfCl2(NHMe) + Cl⁻", "ωB97M-V": 1.73, "PBE0-D3(BJ)": 1.72, "r²SCAN-D4": 1.72, "B2GP-PLYP-D3(BJ)": 1.83, "CCSD(T)": 1.75}, {"member": "e⁻ + VCl3(NHMe) → VCl2(NHMe) + Cl⁻", "note": "ωB97M-V is 0.41 eV from CCSD(T) for this value, so the main value is unsure. CCSD(T) is unsure, since its triples move it by 0.68 eV for this value. Its own record has more doubts.", "ωB97M-V": -0.32, "PBE0-D3(BJ)": -0.11, "r²SCAN-D4": 0.23, "B2GP-PLYP-D3(BJ)": -0.51, "CCSD(T)": 0.08}, {"member": "e⁻ + SiCl3(NHMe) → SiCl2(NHMe) + Cl⁻", "ωB97M-V": 1.25, "PBE0-D3(BJ)": 1.12, "r²SCAN-D4": 1.04, "B2GP-PLYP-D3(BJ)": 1.18, "CCSD(T)": 1.25}, {"member": "e⁻ + GeCl3(NHMe) → GeCl2(NHMe) + Cl⁻", "ωB97M-V": 0.25, "PBE0-D3(BJ)": 0.23, "r²SCAN-D4": 0.12, "B2GP-PLYP-D3(BJ)": 0.3, "CCSD(T)": 0.37}, {"member": "e⁻ + SnCl3(NHMe) → SnCl2(NHMe) + Cl⁻", "ωB97M-V": -0.03, "PBE0-D3(BJ)": -0.09, "r²SCAN-D4": -0.2, "B2GP-PLYP-D3(BJ)": -0.04, "CCSD(T)": 0.06}], "agreement": {"margin": 0.05, "all methods": {"on_each_member's_sign": {"agree": 5, "disagree": 2}, "on_each_pair's_order": {"agree": 19, "disagree": 2}}, "PBE0-D3(BJ) against ωB97M-V": {"on_each_member's_sign": {"agree": 6, "disagree": 0, "too_close_to_tell": 1}, "on_each_pair's_order": {"agree": 20, "disagree": 0, "too_close_to_tell": 1}, "mean_difference": 0.0329, "mean_absolute_difference_as_percent_of_the_mean_size": 12.7, "mean_absolute_difference_in_changes_between_members_as_percent_of_their_mean_size": 16.1}, "r²SCAN-D4 against ωB97M-V": {"on_each_member's_sign": {"agree": 5, "disagree": 1, "too_close_to_tell": 1}, "on_each_pair's_order": {"agree": 19, "disagree": 2}, "mean_difference": 0.0771, "mean_absolute_difference_as_percent_of_the_mean_size": 29.9, "mean_absolute_difference_in_changes_between_members_as_percent_of_their_mean_size": 37.3}, "B2GP-PLYP-D3(BJ) against ωB97M-V": {"on_each_member's_sign": {"agree": 6, "disagree": 0, "too_close_to_tell": 1}, "on_each_pair's_order": {"agree": 21, "disagree": 0}, "mean_difference": 0.0657, "mean_absolute_difference_as_percent_of_the_mean_size": 18.9, "mean_absolute_difference_in_changes_between_members_as_percent_of_their_mean_size": 24.2}, "CCSD(T) against ωB97M-V": {"on_each_member's_sign": {"agree": 5, "disagree": 1, "too_close_to_tell": 1}, "on_each_pair's_order": {"agree": 20, "disagree": 0, "too_close_to_tell": 1}, "mean_difference": 0.156, "mean_absolute_difference_as_percent_of_the_mean_size": 20.6, "mean_absolute_difference_in_changes_between_members_as_percent_of_their_mean_size": 19.9}}}, {"quantity": "the threshold at 0 K of dissociative ionisation, in eV", "methods_and_checks": ["A threshold is the least energy that an electron has to bring for the parts at rest, with no barrier or resonance calculated, and a negative one means that the step gives out energy. Single points in PySCF, in a triple-zeta basis with diffuse functions (quadruple zeta for CCSD(T)), on ωB97X-D3(BJ) structures, with a shared spin–orbit shift and, unless the value is vertical, zero-point energy. A member may never have been made. Each ion has the lowest form that any start reached. Other isomers weren't searched for, and may lie lower. The check that follows covers only the members that are marked as within it. On 16 measured thresholds of dissociative ionisation (of halomethanes, three hydrides and three carbonyls), ωB97M-V is off by a mean of 0.25 eV (2.1%), which passes the limit of 3% that was set beforehand, as do its trends."], "members": [{"member": "e⁻ + TiCl3(NHMe) → TiCl2(NHMe)⁺ + Cl + 2 e⁻", "ωB97M-V": 11.86, "PBE0-D3(BJ)": 11.83, "r²SCAN-D4": 11.89, "B2GP-PLYP-D3(BJ)": 11.83, "CCSD(T)": 11.91}, {"member": "e⁻ + ZrCl3(NHMe) → ZrCl2(NHMe)⁺ + Cl + 2 e⁻", "ωB97M-V": 11.93, "PBE0-D3(BJ)": 11.86, "r²SCAN-D4": 11.9, "B2GP-PLYP-D3(BJ)": 11.93, "CCSD(T)": 11.94}, {"member": "e⁻ + HfCl3(NHMe) → HfCl2(NHMe)⁺ + Cl + 2 e⁻", "ωB97M-V": 12.23, "PBE0-D3(BJ)": 12.14, "r²SCAN-D4": 12.22, "B2GP-PLYP-D3(BJ)": 12.22, "CCSD(T)": 12.2}, {"member": "e⁻ + VCl3(NHMe) → VCl2(NHMe)⁺ + Cl + 2 e⁻", "note": "The double hybrid lies 0.70 eV outside the other functionals' range for this value. Either side may be wrong, as where one determinant describes a species badly. In the reference determinant of B2GP-PLYP-D3(BJ), VCl3(NHMe) is a mixture of spins (⟨S²⟩ is 1.30, against 0.75 for a pure doublet), which makes B2GP-PLYP-D3(BJ) less sure. Its own record has more doubts.", "ωB97M-V": 11.59, "PBE0-D3(BJ)": 11.57, "r²SCAN-D4": 11.58, "B2GP-PLYP-D3(BJ)": 10.88, "CCSD(T)": 11.73}, {"member": "e⁻ + GeCl3(NHMe) → GeCl2(NHMe)⁺ + Cl + 2 e⁻", "ωB97M-V": 11.31, "PBE0-D3(BJ)": 11.28, "r²SCAN-D4": 11.31, "B2GP-PLYP-D3(BJ)": 11.24, "CCSD(T)": 11.3}, {"member": "e⁻ + SnCl3(NHMe) → SnCl2(NHMe)⁺ + Cl + 2 e⁻", "ωB97M-V": 11.42, "PBE0-D3(BJ)": 11.34, "r²SCAN-D4": 11.41, "B2GP-PLYP-D3(BJ)": 11.32, "CCSD(T)": 11.4}], "agreement": {"margin": 0.05, "all methods": {"on_each_member's_sign": {"agree": 6, "disagree": 0}, "on_each_pair's_order": {"agree": 12, "disagree": 2, "too_close_to_tell": 1}}, "PBE0-D3(BJ) against ωB97M-V": {"on_each_member's_sign": {"agree": 6, "disagree": 0}, "on_each_pair's_order": {"agree": 14, "disagree": 0, "too_close_to_tell": 1}, "mean_difference": -0.0533, "mean_absolute_difference_as_percent_of_the_mean_size": 0.5, "mean_absolute_difference_in_changes_between_members_as_percent_of_their_mean_size": 8.4}, "r²SCAN-D4 against ωB97M-V": {"on_each_member's_sign": {"agree": 6, "disagree": 0}, "on_each_pair's_order": {"agree": 14, "disagree": 0, "too_close_to_tell": 1}, "mean_difference": -0.005, "mean_absolute_difference_as_percent_of_the_mean_size": 0.1, "mean_absolute_difference_in_changes_between_members_as_percent_of_their_mean_size": 5.2}, "B2GP-PLYP-D3(BJ) against ωB97M-V": {"on_each_member's_sign": {"agree": 6, "disagree": 0}, "on_each_pair's_order": {"agree": 13, "disagree": 2}, "mean_difference": -0.153, "mean_absolute_difference_as_percent_of_the_mean_size": 1.3, "mean_absolute_difference_in_changes_between_members_as_percent_of_their_mean_size": 60.3}, "CCSD(T) against ωB97M-V": {"on_each_member's_sign": {"agree": 6, "disagree": 0}, "on_each_pair's_order": {"agree": 14, "disagree": 0, "too_close_to_tell": 1}, "mean_difference": 0.0233, "mean_absolute_difference_as_percent_of_the_mean_size": 0.4, "mean_absolute_difference_in_changes_between_members_as_percent_of_their_mean_size": 16.9}}}, {"quantity": "the threshold at 0 K of dissociative attachment, with the electron on what remains, in eV", "methods_and_checks": ["A threshold is the least energy that an electron has to bring for the parts at rest, with no barrier or resonance calculated, and a negative one means that the step gives out energy. Single points in PySCF, in a triple-zeta basis with diffuse functions (quadruple zeta for CCSD(T)), on ωB97X-D3(BJ) structures, with a shared spin–orbit shift and, unless the value is vertical, zero-point energy. A member may never have been made. Each ion has the lowest form that any start reached. Other isomers weren't searched for, and may lie lower. Thresholds of attachment aren't checked against measurements."], "members": [{"member": "e⁻ + TiCl3(NHMe) → TiCl2(NHMe)⁻ + Cl", "note": "ωB97M-V is 0.52 eV from CCSD(T) for this value, so the main value is unsure. CCSD(T) is unsure, since its triples move it by 0.87 eV for this value.", "ωB97M-V": 2.65, "PBE0-D3(BJ)": 2.89, "r²SCAN-D4": 3.38, "B2GP-PLYP-D3(BJ)": 3.19, "CCSD(T)": 3.17}, {"member": "e⁻ + ZrCl3(NHMe) → ZrCl2(NHMe)⁻ + Cl", "ωB97M-V": 4.11, "PBE0-D3(BJ)": 4.24, "r²SCAN-D4": 4.35, "B2GP-PLYP-D3(BJ)": 4.19, "CCSD(T)": 4.01}, {"member": "e⁻ + HfCl3(NHMe) → HfCl2(NHMe)⁻ + Cl", "ωB97M-V": 4.44, "PBE0-D3(BJ)": 4.48, "r²SCAN-D4": 4.61, "B2GP-PLYP-D3(BJ)": 4.44, "CCSD(T)": 4.25}, {"member": "e⁻ + VCl3(NHMe) → VCl2(NHMe)⁻ + Cl", "note": "ωB97M-V is 0.55 eV from CCSD(T) for this value, so the main value is unsure. CCSD(T) is unsure, since its triples move it by 1.10 eV for this value. Its own record has more doubts.", "ωB97M-V": 1.25, "PBE0-D3(BJ)": 1.55, "r²SCAN-D4": 2.16, "B2GP-PLYP-D3(BJ)": 1.17, "CCSD(T)": 1.8}, {"member": "e⁻ + GeCl3(NHMe) → GeCl2(NHMe)⁻ + Cl", "ωB97M-V": 0.72, "PBE0-D3(BJ)": 0.82, "r²SCAN-D4": 0.8, "B2GP-PLYP-D3(BJ)": 0.79, "CCSD(T)": 0.79}, {"member": "e⁻ + SnCl3(NHMe) → SnCl2(NHMe)⁻ + Cl", "ωB97M-V": 0.2, "PBE0-D3(BJ)": 0.25, "r²SCAN-D4": 0.24, "B2GP-PLYP-D3(BJ)": 0.13, "CCSD(T)": 0.19}], "agreement": {"margin": 0.05, "all methods": {"on_each_member's_sign": {"agree": 6, "disagree": 0}, "on_each_pair's_order": {"agree": 15, "disagree": 0}}, "PBE0-D3(BJ) against ωB97M-V": {"on_each_member's_sign": {"agree": 6, "disagree": 0}, "on_each_pair's_order": {"agree": 15, "disagree": 0}, "mean_difference": 0.143, "mean_absolute_difference_as_percent_of_the_mean_size": 6.4, "mean_absolute_difference_in_changes_between_members_as_percent_of_their_mean_size": 5.8}, "r²SCAN-D4 against ωB97M-V": {"on_each_member's_sign": {"agree": 6, "disagree": 0}, "on_each_pair's_order": {"agree": 15, "disagree": 0}, "mean_difference": 0.362, "mean_absolute_difference_as_percent_of_the_mean_size": 16.2, "mean_absolute_difference_in_changes_between_members_as_percent_of_their_mean_size": 19.4}, "B2GP-PLYP-D3(BJ) against ωB97M-V": {"on_each_member's_sign": {"agree": 6, "disagree": 0}, "on_each_pair's_order": {"agree": 15, "disagree": 0}, "mean_difference": 0.09, "mean_absolute_difference_as_percent_of_the_mean_size": 6.3, "mean_absolute_difference_in_changes_between_members_as_percent_of_their_mean_size": 11.0}, "CCSD(T) against ωB97M-V": {"on_each_member's_sign": {"agree": 6, "disagree": 0}, "on_each_pair's_order": {"agree": 15, "disagree": 0}, "mean_difference": 0.14, "mean_absolute_difference_as_percent_of_the_mean_size": 10.8, "mean_absolute_difference_in_changes_between_members_as_percent_of_their_mean_size": 17.2}}}]}